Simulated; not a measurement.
{"formula": "Tl3Tm2ScTe6", "space_group": "C2/m", "property": "relaxed structure and formation energy", "method": {"name": "r²SCAN+rVV10", "program": "our DFT code"}, "notes": ["A learned potential took the relaxation's first steps, and DFT finished it. No distortion of lower symmetry was looked for, except any that an order of spins or orbitals brings, so the crystal may be unstable against one.", "The values with spin–orbit coupling rest on a further run, with no atom moved. All the others leave it out. In our tests on six compounds, our DFT code and VASP differed by 0.01 eV per atom on average in the coupling's effect on the formation energy.", "The hull is built from a list of measured and predicted phases of these elements, in the same method. Most of those were relaxed by a learned potential and then loosely by DFT, which in a few left the potential's cell as it was.", "A label such as Tl1 counts that element's sites, in the structure's order.", "Our list of phases has no other structure of this formula, so none was compared.", "Tm is calculated as trivalent, with its 4f electrons held in the core, so their moment and levels are left out. Its PAW file is pslibrary's, regenerated with an added f projector that was set by agreement with VASP.", "Holding 4f in the core leaves false steps in formation energy from one lanthanide to the next. The energy above the hull mostly cancels these steps. A frozen 4f shell overstates the lanthanides' contraction. In our r²SCAN tests against measured cells, insulators' volumes were typically 2% too large with Pr or Nd and 1 to 2% too small with Dy to Tm, against 0.5% too large with Y, La or Lu. Tm's empty 4f level may really lie below the conduction band, and narrow the gap.", "Without spin–orbit coupling, a narrow gap in r²SCAN+rVV10 of a compound of Sb, Te, Hg or Tl can be too wide as well as too narrow.", "With spin–orbit coupling a gap in r²SCAN+rVV10 is usually too narrow, so it needn't be nearer the real one than the gap without.", "Its values with spin–orbit coupling are our DFT code's without it, plus the changes that VASP finds in r²SCAN, since our DFT code can't add it with our PAW files that hold 4f electrons in the core."], "caution": "Some of these results are doubtful; see the notes after them.", "values": {"formation_energy_eV_per_atom": -1.163, "energy_above_hull_meV_per_atom": 2, "band_gap_eV": 0.52, "gap_is_direct": false, "least_direct_gap_eV": 0.92, "density_g_per_cm3": 7.49, "volume_Å3_per_atom": 32.53, "magnetic_order_without_4f_moments": "none", "formation_energy_with_spin_orbit_eV_per_atom": -1.126, "band_gap_with_spin_orbit_eV": 0.39, "least_direct_gap_with_spin_orbit_eV": 0.75, "dimensions_of_bonding": 3, "is_polar": false, "nearest_neighbours_Å": {"Sc–Te": 2.96, "Tm–Te": 3.03, "Tl–Te": 3.41}, "neighbours": {"Tl1": "6 Te (4 at 3.41 and 2 at 3.45 Å) [TlTe₆ octahedron, angles 76 to 104°]", "Tl2": "6 Te (2 at 3.41, 2 at 3.42 and 2 at 3.44 Å) [TlTe₆ octahedron, angles 76 to 103°]", "Tm": "6 Te (2 at 3.03 and 4 at 3.04 Å) [TmTe₆ octahedron]", "Sc": "6 Te (4 at 2.96 and 2 at 2.97 Å) [ScTe₆ octahedron]", "Te1": "1 Sc at 2.97 Å, 2 Tm at 3.04 Å and 3 Tl (2 at 3.42 and 1 at 3.45 Å)", "Te2": "1 Sc at 2.96 Å, 2 Tm at 3.03 and 3.04 Å and 3 Tl (2 at 3.41 and 1 at 3.44 Å)"}, "lowest_mixture_of_other_formulas": [{"formula": "TlTmTe2", "space_group": "R-3m", "share_of_atoms": 0.667, "formation_energy_eV_per_atom": -1.208, "structure_is_from": "the Materials Project"}, {"formula": "TlScTe2", "space_group": "R-3m", "share_of_atoms": 0.333, "formation_energy_eV_per_atom": -1.079, "structure_is_from": "the Materials Project"}], "energy_above_that_mixture_meV_per_atom": 2}, "structure": {"cell": {"a": 7.473, "b": 12.937, "c": 8.451, "beta": 107.13}, "sites": [["Tl", "2a", 0, 0, 0], ["Tl", "4g", 0, 0.3299, 0], ["Tm", "4h", 0, 0.1662, 0.5], ["Sc", "2d", 0, 0.5, 0.5], ["Te", "4i", 0.2451, 0, 0.7115], ["Te", "8j", 0.2321, 0.3373, 0.7085]], "relaxed_in": "r²SCAN+rVV10", "before_relaxation": {"source": "a calculated one from the Alexandria database", "space_group": "C2/m", "cell": {"a": 7.553, "b": 13.077, "c": 8.554, "beta": 107.12}, "sites": [["Tl", "2a", 0, 0, 0], ["Tl", "4g", 0, 0.3299, 0], ["Tm", "4h", 0, 0.1661, 0.5], ["Sc", "2d", 0, 0.5, 0.5], ["Te", "4i", 0.2452, 0, 0.7095], ["Te", "8j", 0.2311, 0.3376, 0.7068]]}}, "notes_on_the_results": {"notes": ["With a gap as narrow as this crystal's, r²SCAN+rVV10 can put the wrong valley lowest, as it does in Ge.", "Through its 6 Te, each Tl shares edges with 6 Tl, 4 Tm and 2 Sc, and corners with 4 Tm and 2 Sc. Through its 6 Te, Tm shares edges with 6 Tl, 3 Tm and 3 Sc, and corners with 6 Tl. Through its 6 Te, Sc shares edges with 6 Tl and 6 Tm, and corners with 6 Tl.", "The formation energy is relative to hcp Tl, hcp Tm (taken without spin, though weak 5d moments would lower that metal by about 25 meV per atom in r²SCAN with 4f frozen), hcp Sc (ferromagnetic in r²SCAN+rVV10, unlike the real metal; the moments lower that metal by about 40 meV per Sc atom) and trigonal Te.", "No moments survive from a start with parallel spins.", "The band gap is indirect, from the zone-boundary point k = (0, 0, 0.5) to a point near k = (0.54, 0.38, −0.35). The least direct gap lies at the zone-boundary point k = (0, 0, 0.5). Here k is in the reciprocal axes of the conventional cell.", "In VASP's r²SCAN, the gap with spin–orbit coupling is 0.42 eV, against 0.54 eV without it. Its band edges weren't searched for again with spin–orbit coupling, so its gap with that may be too wide."], "on_the_method": {"known_error": "On compounds with a large volume per atom in our tests, it missed measured formation enthalpies by 0.06 eV per atom and volumes by 1.7% on average. Its competing phases and elements may have used any of our builds. Put on one zero, their energies agreed within 0.13 meV per atom in nine of ten, but about one magnetic run in fifty ended in another state."}}, "run_times": {"relaxation_and_ground_state": ["The learned potential PET-OMat, first guess at the structure, which DFT may not use (12 atoms): 6 s on 4 vCPUs (Intel Xeon).", "Our DFT code, r²SCAN+rVV10 single point (12 atoms, 3×3×3 k-mesh, spin-polarised): 39 s on 4 vCPUs (Intel Xeon).", "Our DFT code, r²SCAN+rVV10 relaxation, 2 runs (12 atoms): 7 s (3×3×3 k-mesh, 6 steps) and 20 s (100 k-points, 2 steps) on 16 vCPUs.", "Our DFT code, r²SCAN+rVV10 single point with band energies, 3 runs (12 atoms, 63 k-points): from 7 s (bands at 32 k-points) to 28 s (bands at 119 k-points) on 16 vCPUs, summing to 51 s."]}}